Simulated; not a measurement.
{"formula": "Rb2EuBr4", "space_group": "Pbam", "property": "refractive index and optical absorption", "method": {"name": "r²SCAN+rVV10 by independent particles, moved to HSE06's gap, without excitons, local fields, phonons or spin–orbit coupling", "program": "dft", "known_error": "We have no test on magnets, and in our tests on 54 other crystals with direct gaps over 1.2 eV, it missed the refractive index measured below the gap by 3% on average."}, "notes": ["The onsets share the error of HSE06's gap. In our tests on three rock-salt chalcogenides of divalent europium, HSE06's gap was 1 to 1.5 eV narrower than the measured one, and we have no test on its other compounds.", "The remaining notes are on the crystal's structure and ground state.", "r²SCAN can make the volume of a compound of divalent Eu 5% too small.", "r²SCAN puts europium's filled 4f states too high, so the real gap may be much wider than r²SCAN's.", "r²SCAN+rVV10 can choose the wrong magnetic order, or give one to a crystal that really has none."], "caution": "Some of these results are doubtful; see the notes after them.", "structure": {"cell": {"a": 8.467, "b": 13.425, "c": 4.669}, "sites": [["Rb", "4g", 0.0809, 0.3204, 0], ["Eu", "2b", 0, 0, 0.5], ["Br", "4g", 0.221, 0.0525, 0], ["Br", "4h", 0.1365, 0.7963, 0.5]], "relaxed_in": "r²SCAN+rVV10", "starting_structure": "a guess, made by putting other elements into another crystal's structure, and relaxing or resizing it with learned potentials"}, "values": {"refractive_index_at_long_wavelengths": 1.64, "electronic_permittivity": 2.68, "refractive_index_at_589_nm": 1.66, "refractive_index_at_589_nm_by_polarisation": {"along a": 1.66, "along b": 1.66, "along c": 1.68}, "birefringence_at_long_wavelengths": 0.016, "birefringence_at_589_nm": 0.022, "abbe_number": 32, "onset_of_direct_absorption_at_1_per_μm_eV": 3.58, "onset_above_band_gap_eV": 0.46, "onset_of_direct_absorption_at_10_per_μm_eV": 4.78, "direct_absorption_at_589_nm_per_μm": 0, "efficiency_of_an_ideal_solar_cell_0.5_μm_thick_by_direct_absorption_percent": 1.6}, "ground_state": {"method": "r²SCAN+rVV10", "program": "dft", "energy_above_hull_meV_per_atom": 17, "magnetic_order": "ferromagnetic", "kind_of_order_is_decided_in_this_method": false}, "notes_on_the_results": {"notes": ["Every transition is moved up by 2.11 eV, which makes the least direct gap 3.12 eV, as in HSE06. That is also its band gap.", "The transition across r²SCAN+rVV10's least direct gap, at Γ, is weak: its Kane energy 2|p|²/m is 0.08 eV, as a mean over polarisations (0.03 along a, 0.04 along b and 0.17 along c). That is summed over the 6 transitions within about 0.03 eV of the lowest. No transition at that point up to 3.0 eV higher has a mean Kane energy of 1 eV.", "Direct absorption that is under 1 per μm, but can still matter in a thick piece, begins at the least direct gap of 3.12 eV.", "Some polarisation reaches 1 per μm at 3.30 eV, and at 3.92 eV all of them do, a spread of 0.62 eV. By axis, it is first reached at 3.77 eV along a, 3.92 eV along b and 3.30 eV along c.", "Up to 10 eV, the mean ε₂, smoothed by 0.1 eV, has peaks of 0.54 at 4.3 eV, 0.51 at 4.8 eV and 3.6 at 9.1 eV.", "Sunlight (AM1.5G) offers 1.3 mA/cm² above the band gap of 3.12 eV, of which a film 500 nm thick on a mirror, with no reflection at its front, absorbs 0.6. With only the radiative loss of a perfect absorber with that gap, a film's efficiency would be 1.6%. That is as uncertain as the absorption near the edge.", "The shift exceeds the gap that it corrects, so the strength of the absorption near the edge is uncertain. Where that absorption is strong, the index is uncertain too, even at long wavelengths. In a magnet one shift for all transitions is crude, and those within an ion's own shell, which colour many such crystals, are missing. r²SCAN+rVV10 misplaces the f levels of Eu, so the transitions from or to them are unreliable.", "The remaining notes are on the crystal's structure and ground state.", "The magnetic order is undecided, since the lowest states are too close to rank with confidence.", "The gap depends on the order: in r²SCAN+rVV10 and on the same k-points, another state, with opposed spins and no net moment, has a gap that is 0.08 eV wider."]}, "run_times": {"this_property": ["HSE06 single point with band energies (14 atoms, 20 k-points, bands at 7 k-points, spin-polarised): 37 s on 32 vCPUs (Intel Xeon).", "r²SCAN+rVV10 single point with independent-particle optics (14 atoms, 96 k-points, 184 bands, k·p interpolation between the k-points, spin-polarised): 65 s on 16 vCPUs (Intel Xeon).", "r²SCAN+rVV10 single point with independent-particle optics (14 atoms, 96 k-points, 1 k-point for the optics, 49 empty bands, spin-polarised): 88 s on 16 vCPUs (Intel Xeon).", "Together these used 61 vCPU-minutes."]}}